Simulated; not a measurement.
{"formula": "Gd3Au3Bi4", "space_group": "I-43d", "property": "Mössbauer parameters", "of": {"nucleus": "197Au"}, "method": {"name": "r²SCAN+rVV10", "program": "dft", "known_error": "Those of linear gold(I) were 11 to 38% too small, and those of square-planar gold(III) up to 1.9 mm/s off, most of all where the measured one is near zero. These runs use the DFT code's usual PAW data, as the ground state did."}, "notes": ["The hyperfine field rests on the calculated magnetic order, leaves out its orbital and dipolar parts, which can be as large, and isn't given as a value. It has hardly been tested at this nucleus, and may be several times off.", "Spin–orbit coupling is left out, which can move the gradients at and beside Gd, Au and Bi. In our tests it moved some heavy elements' by next to nothing, and Bi's in Bi₂Se₃ by over half.", "The gradients are those of the magnetic state, whose order, uneven filling of the orbitals or slight distortion can give a site a gradient or an asymmetry that the structure's symmetry forbids.", "A range runs over a site's atoms, which the magnetic state makes differ.", "The line was fitted to shifts from −1.47 to +2.45 mm/s, so one outside that range may be further off.", "The remaining notes are on the crystal's structure and ground state.", "The ground state's band edges weren't searched for again with spin–orbit coupling, so its gap with that may be too wide. The ground state's two gaps alone don't show whether spin–orbit coupling has inverted the bands.", "Without spin–orbit coupling, the gap in r²SCAN+rVV10 of a compound of Pb, Bi or Po can be far wider than the real one, as it is in PbTe and Bi₂Te₃.", "With spin–orbit coupling a gap in r²SCAN+rVV10 is usually too narrow, unless the bands are inverted, so it needn't be nearer the real one than the gap without.", "r²SCAN+rVV10 can choose the wrong magnetic order, or give one to a crystal that really has none."], "values": {"sites": {"Au": {"isomer_shift_mm_per_s": null, "quadrupole_splitting_mm_per_s": {"from": -0.01, "to": 0.01}, "Vzz_1e21_V_per_m2": {"from": -0.113, "to": 0.124}, "asymmetry": {"from": 0.36, "to": 0.69}, "contact_hyperfine_field_T": null}}}, "structure": {"cell": {"a": 10.1}, "sites": [["Gd", "12a", 0.375, 0, 0.25], ["Au", "12b", 0.875, 0, 0.25], ["Bi", "16c", 0.0901, 0.0901, 0.0901]], "relaxed_in": "r²SCAN+rVV10", "starting_structure": "a calculated one from the Open Quantum Materials Database"}, "ground_state": {"method": "r²SCAN+rVV10", "program": "dft", "energy_above_hull_meV_per_atom": 0, "magnetic_order": "antiferromagnetic"}, "notes_on_the_results": {"notes": ["The parameters are for atoms at rest. Velocities are for the γ ray of 77.3 keV. The splitting has the sign of eQVzz, for the ground level's tabulated quadrupole moment Q of +547 mb (Stone, IAEA, INDC(NDS)-0833, 2021).", "At Au the isomer shift comes out as +3.71 mm/s.", "At Au the calculation gives a contact hyperfine field of size 1.8 to 27.0 T.", "By Löwdin's projections in the DFT code, Au's d orbitals hold 9.60 electrons, and dxy + dx²−y² − (dxz + dyz)/2 − dz² is −0.01, with z along the axis of Vzz. These counts move charge from anions to cations, so they compare only between sites with like neighbours, and to about 0.03 electron. A positive imbalance makes Vzz more positive, but uneven p orbitals, which aren't counted, often outweigh it.", "The isomer shift is against a source in Pt, from the density at the nucleus by a straight line that is fitted to the measured shifts of 12 sites. It misses those by nearly a fifth of their range, so the shift isn't given as a value."]}, "run_times": {"this_property": ["r²SCAN+rVV10 single point with electric field gradients (40 atoms, 54 k-points, spin-polarised): 5.2 min on 16 vCPUs (Intel Xeon).", "r²SCAN+rVV10 single point (40 atoms, 54 k-points, spin-polarised): 8.6 min on 16 vCPUs (AMD EPYC).", "Together these used 3.7 vCPU-hours."]}}